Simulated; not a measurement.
{"formula": "Ba4BiSe2", "space_group": "I4_1/amd", "property": "plasma frequency and Fermi velocity", "method": {"name": "r²SCAN+rVV10", "program": "The DFT code and BoltzTraP2 26.3.1", "known_error": "In our tests on 28 metals, its plasma frequencies missed the measured ones by 13% in the median and were mostly too high, most of all in the magnets Fe and FeSn, at 1.7 and 2.6 times the measured."}, "notes": ["BoltzTraP2 interpolated the bands from 265 irreducible k-points. The sums over the Fermi surface are at 300 K, without spin–orbit coupling. The plasma frequency is Drude's, unscreened. All electrons are taken to have one mean free path λ, which isn't calculated. Correlations that make electrons heavier are left out.", "These are the figures of the magnetic order that is given, and can change much with that order."], "caution": "The crystal's structure or ground state is in some doubt; see the notes after the results.", "structure": {"origin_choice": 2, "cell": {"a": 10.62, "c": 10.361}, "sites": [["Ba", "16h", 0, 0.0691, 0.1982], ["Bi", "4a", 0, 0.75, 0.125], ["Se", "8d", 0, 0, 0.5]], "relaxed_in": "r²SCAN+rVV10", "starting_structure": "a calculated one from the Alexandria database"}, "values": {"plasma_frequency_eV": 1.11, "rms_fermi_velocity_1e5_m_per_s": 2.2, "resistivity_times_mean_free_path_1e-16_ohm_m2": 104, "lowest_plasma_frequency_eV": 1.1, "highest_plasma_frequency_eV": 1.12, "resistivity_times_mean_free_path_along_best_axis_1e-16_ohm_m2": 100, "resistivity_times_mean_free_path_along_worst_axis_1e-16_ohm_m2": 106, "spin_polarisation_of_current_percent": 54}, "ground_state": {"method": "r²SCAN+rVV10", "program": "dft", "energy_above_hull_meV_per_atom": 104, "magnetic_order": "ferromagnetic"}, "notes_on_the_results": {"notes": ["The plasma frequency is 1.10 eV in the ab plane and 1.12 along c, with a root mean square of 1.11.", "The resistivity times λ is 106 × 10⁻¹⁶ Ω m² in the ab plane and 100 along c, with a harmonic mean of 104.", "The mean plasma frequency is 0.97 eV for the majority spin and 0.53 eV for the minority spin, which add in squares. In these sums the two spins have 0.32 and 0.08 states per eV and atom, with root-mean-square velocities of 2.15 and 2.42 × 10⁵ m/s. With one relaxation time, the current's spin polarisation is 54%, in favour of the majority spin.", "The remaining notes are on the crystal's structure and ground state.", "DFT often gives a metal weak moments that the real one lacks, so this one's may not be real."]}, "run_times": {"this_property": ["r²SCAN+rVV10 single point with band energies, 5 runs (14 atoms, 192 k-points, spin-polarised): from 32 s (bands at 18 k-points) to 3.2 min (bands at 320 k-points) on 16 vCPUs (Intel Xeon), summing to 9.1 min.", "BoltzTraP2, band interpolation and Boltzmann transport, 3 runs (14 atoms, 9 bands): from 3 s (59 irreducible k-points) to 4 s (265 irreducible k-points) on 4 vCPUs (Intel Xeon), summing to 11 s.", "Together these used 2.4 vCPU-hours."]}}